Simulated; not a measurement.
{"formula": "Mg5Ir4Sn", "space_group": "C2/m", "property": "relaxed structure and formation energy", "method": {"name": "r²SCAN", "program": "our DFT code", "known_error": "On alloys and other crystals with few anions or none in our tests, it missed measured formation enthalpies by 0.05 eV per atom and volumes by 1.5% on average. Its competing phases and elements may have used any of our builds. Put on one zero, their energies agreed within 0.13 meV per atom in nine of ten, but about one magnetic run in fifty ended in another state."}, "notes": ["A learned potential took the relaxation's first steps, and DFT finished it. No distortion of lower symmetry was looked for, except any that an order of spins or orbitals brings, so the crystal may be unstable against one.", "The values with spin–orbit coupling rest on a further run, with no atom moved. All the others leave it out. In our tests on six compounds, our DFT code and VASP differed by 0.01 eV per atom on average in the coupling's effect on the formation energy.", "The hull is built from a list of measured and predicted phases of these elements, in the same method. Most of those were relaxed by a learned potential and then loosely by DFT, which in a few left the potential's cell as it was.", "In our tests the cohesive energies of 22 transition metals missed by 0.4 eV per atom on average, and a compound carries its elements' errors in proportion.", "The states at the Fermi level are averaged over about 0.1 eV.", "A label such as Mg1 counts that element's sites, in the structure's order.", "The formation energy is relative to hcp Mg, fcc Ir and grey Sn.", "Our list of phases has no other structure of this formula, so none was compared.", "r²SCAN puts grey tin, the reference for Sn, about 0.1 eV per atom too far below white tin, the metal (against the real difference in Mehl et al., arXiv:2010.07168). So a metal's formation energy can be about 0.1 eV too high for each Sn atom, as our fit to measured intermetallics also finds, with a wide scatter. That changes its energy above the hull only where elemental Sn is a competing phase."], "structure": {"cell": {"a": 13.757, "b": 4.411, "c": 5.503, "beta": 108.2}, "sites": [["Mg", "2a", 0, 0, 0], ["Mg", "4i", 0.2099, 0, 0.3087], ["Mg", "4i", 0.3887, 0, 0.1027], ["Ir", "4i", 0.1975, 0, 0.7936], ["Ir", "4i", 0.4066, 0, 0.6197], ["Sn", "2c", 0, 0, 0.5]], "relaxed_in": "r²SCAN", "before_relaxation": {"source": "a calculated one from the Alexandria database", "space_group": "C2/m", "cell": {"a": 14.019, "b": 4.428, "c": 5.554, "beta": 108.92}, "sites": [["Mg", "2a", 0, 0, 0], ["Mg", "4i", 0.2103, 0, 0.3086], ["Mg", "4i", 0.3883, 0, 0.1031], ["Ir", "4i", 0.1971, 0, 0.7928], ["Ir", "4i", 0.4072, 0, 0.6236], ["Sn", "2c", 0, 0, 0.5]]}}, "values": {"formation_energy_eV_per_atom": -0.335, "energy_above_hull_meV_per_atom": 87, "cohesive_energy_eV_per_atom": 4.37, "band_gap_eV": 0.0, "states_at_fermi_level_per_eV_per_atom": 0.35, "unenhanced_sommerfeld_coefficient_mJ_per_K2_per_mol_of_atoms": 0.82, "density_g_per_cm3": 10.56, "volume_Å3_per_atom": 15.86, "magnetic_order": "none", "formation_energy_with_spin_orbit_eV_per_atom": -0.31, "band_gap_with_spin_orbit_eV": 0.0, "states_at_fermi_level_with_spin_orbit_per_eV_per_atom": 0.37, "dimensions_of_bonding": 3, "is_polar": false, "nearest_neighbours_Å": {"Mg–Ir": 2.65, "Ir–Sn": 2.69, "Mg–Sn": 2.75}, "neighbours": {"Mg1": "2 Sn at 2.75 Å, 6 Mg (4 at 2.84 and 2 at 2.86 Å) and 6 Ir (4 at 3.04 and 2 at 3.26 Å)", "Mg2": "7 Ir at 2.69 to 2.83 Å and 6 Mg (1 at 2.86, 3 at 3.01 and 2 at 3.15 Å)", "Mg3": "6 Ir at 2.65 to 2.78 Å, 5 Mg (2 at 2.84, 1 at 3.01 and 2 at 3.15 Å) and 2 Sn at 3.15 Å", "Ir1": "8 Mg (7 at 2.65 to 2.79 and 1 at 3.26 Å), 1 Sn at 2.69 Å and 4 Ir at 3.17 Å", "Ir2": "8 Mg at 2.71 to 3.04 Å, 2 Sn at 2.73 Å and 4 Ir (2 at 3.17, 1 at 3.23 and 1 at 3.30 Å)", "Sn": "6 Ir (2 at 2.69 and 4 at 2.73 Å) and 6 Mg (2 at 2.75 and 4 at 3.15 Å) [2 more Mg at 3.37 Å]"}, "lowest_mixture_of_other_formulas": [{"formula": "MgIr", "space_group": "Cmce", "share_of_atoms": 0.6, "formation_energy_eV_per_atom": -0.401, "structure_is_from": "the Materials Project"}, {"formula": "Mg2IrSn", "space_group": "P6_3/mmc", "share_of_atoms": 0.4, "formation_energy_eV_per_atom": -0.452, "structure_is_from": "OQMD"}], "energy_above_that_mixture_meV_per_atom": 87}, "notes_on_the_results": {"notes": ["No lower state came from starting with parallel spins."]}, "run_times": {"relaxation_and_ground_state": ["The learned potential PET-MAD, first guess at the structure, which DFT may not use (10 atoms): 9 s on 4 vCPUs (AMD EPYC).", "Our DFT code, r²SCAN single point, 2 runs (10 atoms): 13 s (200 k-points, light settings) and 21 s (60 k-points, spin-polarised) on 4 vCPUs (Intel Xeon).", "Our DFT code, r²SCAN single point, 3 runs (10 atoms): from 7 s (200 k-points, spin-polarised, light settings) to 10 s (576 k-points) on 16 vCPUs (AMD EPYC), summing to 26 s.", "Our DFT code, r²SCAN relaxation, 2 runs (10 atoms): 13 s (240 k-points, 6 steps) and 18 s (576 k-points, 5 steps) on 16 vCPUs (AMD EPYC).", "Our DFT code, r²SCAN single point with band energies (10 atoms, 315 k-points, bands at 433 k-points): 11 s on 16 vCPUs (AMD EPYC).", "Our DFT code, r²SCAN single point with density of states (10 atoms, 128 k-points, 1,024-point k-mesh for the density of states): 8 s on 16 vCPUs (AMD EPYC).", "Our DFT code, r²SCAN+SOC single point with density of states (10 atoms, 128 k-points, 1,024-point k-mesh for the density of states): 36 s on 16 vCPUs (AMD EPYC).", "Together these used 33 vCPU-minutes."]}}